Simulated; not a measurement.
{"formula": "ScZrPdAu", "space_group": "F-43m", "property": "orbital make-up of the electronic states", "method": {"name": "r²SCAN, with Löwdin's projections of the states", "program": "our DFT code", "known_error": "In our tests on 61 crystals, our DFT code and VASP agreed within 0.05 eV on a centre and 1 point on a share nine times in ten, but another choice of orbitals often changes a share by 10 to 60% of itself, and typically moves a centre by 0.1 eV, or by 0.3 for an early metal's d and 0.7 for a metal's p."}, "notes": ["Our DFT code projects the states on free atoms' orbitals, made orthogonal by Löwdin's method, and our own script averages over energy, so counts and shares are approximate.", "A shell's centre is the mean energy of the middle 80% of its filled states, over all its element's atoms, and its marks are the means around their 10% and 90% points. Its count includes its share of the bonds, so a formally empty shell has one too.", "Energies are from the Fermi level, and states are counted down to −12 eV, or −17 for Sc 3d and Zr 4d. A shell may have gaps between its marks, so its centre is a mean and needn't be a level. Weight in a distant band can pull a mark far out, and the centre too.", "Densities of states are of both spins, and are converged to about 5%, except beside narrow peaks and in dips. Those at the Fermi level are averaged over about 0.1 eV, so beside a steep edge they take in its tail.", "The rest of the states lies in shells that aren't named, such as most elements' outer s, or in no orbital, as between the atoms. Most metals' empty p shells aren't projected on, so their neighbours' counts and shares take in part of that weight.", "The d shell of Sc is wide enough to take in part of the neighbours' states, so its weight in the filled states and at the Fermi level can be too high.", "These states are calculated without spin–orbit coupling, which would split Au 5d."], "structure": {"cell": {"a": 6.724}, "sites": [["Sc", "4a", 0, 0, 0], ["Zr", "4b", 0.5, 0.5, 0.5], ["Pd", "4c", 0.25, 0.25, 0.25], ["Au", "4d", 0.75, 0.75, 0.75]], "relaxed_in": "r²SCAN", "starting_structure": "a calculated one from the Alexandria database"}, "values": {"filled_shells": {"Sc 3d": {"electrons_per_atom": 1.7, "centre_eV": -2.45, "lower_mark_eV": -5.7, "upper_mark_eV": -0.2}, "Zr 4d": {"electrons_per_atom": 3.1, "centre_eV": -2.43, "lower_mark_eV": -5.7, "upper_mark_eV": -0.2}, "Pd 4d": {"electrons_per_atom": 9.2, "centre_eV": -3.55, "lower_mark_eV": -4.6, "upper_mark_eV": -2.4}, "Au 5d": {"electrons_per_atom": 9.5, "centre_eV": -5.53, "lower_mark_eV": -5.9, "upper_mark_eV": -4.2}}, "states_at_the_fermi_level_per_eV_per_atom": 0.88, "mean_states_per_eV_per_atom_in_ranges_from_the_fermi_level": {"−1.5 to 0 eV": 0.6, "−0.3 to 0 eV": 0.8, "0 to 0.3 eV": 1.0, "0 to 1.5 eV": 1.15}, "shares_at_the_fermi_level_percent": {"Zr 4d": 42, "Sc 3d": 27, "Pd 4d": 7, "Au 5d": 4, "the rest": 20}, "states_at_the_fermi_level_per_eV_per_atom_of_its_element": {"Sc 3d": 0.95, "Zr 4d": 1.5, "Pd 4d": 0.26, "Au 5d": 0.13}}, "ground_state": {"method": "r²SCAN", "program": "our DFT code", "energy_above_hull_meV_per_atom": 79, "magnetic_order": "none"}, "notes_on_the_results": {"notes": ["Within 1.5 eV of the Fermi level the density of states, per eV and atom and averaged over about 0.1 eV, is highest (1.47) at +0.70 eV. Within 1.5 eV of the Fermi level it is lowest (0.38) at the lower end of that range."]}, "run_times": {"this_property": ["Our DFT code, r²SCAN single point with density of states (4 atoms, 9×9×9 k-mesh, 17×17×17 k-mesh for the density of states): 30 s on 4 vCPUs (Intel Xeon)."]}}